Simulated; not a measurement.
{"formula": "Ca2MgAs2", "space_group": "Cmc2_1", "property": "large polarons", "method": {"name": "r²SCAN+rVV10, by Fröhlich's model and Feynman's solution of it, from the band masses, the Born charges and the vibrations at Γ, with the response to a field in r²SCAN", "program": "dft", "known_error": "In our tests on six simple semiconductors and halides, the electrons' coupling lay within 20% of the value that follows from measurements in five (listed by Devreese, arXiv:cond-mat/0004497) and was half of it in CuCl (whose measured phonon we took from memory), and holes, edges of d or f bands and compounds of Pb, Bi or Po weren't tested."}, "notes": ["Spin–orbit coupling is left out. Where an edge is made of the levels of As, other than s levels, it can change that carrier's mass severalfold, and the other values change with the mass.", "Masses are in electron masses, at the polar phonons' energy from each band edge, and α is the Fröhlich coupling. The model leaves out short-range forces, which can trap a carrier whatever its α.", "Here k is in the reciprocal vectors of the cell that is given.", "The remaining notes are on the crystal's structure and ground state.", "The gap in r²SCAN+rVV10 is typically 20 to 30% too narrow, by our tests."], "values": {"electron_frohlich_coupling": 0.887, "electron_polaron_binding_meV": 27, "electron_polaron_mass_m_e": 0.45, "hole_frohlich_coupling": 1.21, "hole_polaron_binding_meV": 38, "hole_polaron_mass_m_e": 0.96, "mean_longitudinal_polar_phonon_meV": 30}, "structure": {"cell": {"a": 4.284, "b": 16.198, "c": 7.205}, "sites": [["Ca", "4a", 0, 0.0345, 0], ["Ca", "4a", 0, 0.2013, 0.3364], ["Mg", "4a", 0, 0.4022, 0.157], ["As", "4a", 0, 0.1767, 0.7513], ["As", "4a", 0, 0.4383, 0.7918]], "relaxed_in": "r²SCAN+rVV10", "starting_structure": "a calculated one, made by putting other elements into a structure from the Materials Project or the Crystallography Open Database and relaxing it with the learned potential PET-OMat"}, "ground_state": {"method": "r²SCAN+rVV10", "program": "dft", "energy_above_hull_meV_per_atom": 0, "magnetic_order": "none"}, "notes_on_the_results": {"notes": ["ε∞ is 7.78 and ε₀ is 14.8, and 1/ε∞ − 1/ε₀, as a mean over directions, is 0.0609. The longitudinal polar modes that screen most lie between 27 and 40 meV.", "Electrons, at the zone-boundary point k = (0, 1, 0): the conductivity mass is 0.37, and α uses ⟨√m⟩² = 0.46. Summed over the polar modes, α is 0.89, and with a mean phonon of 30 meV the length √(ħ/2mω) is 16.6 Å. The polaron is bound by 27.0 meV, and its mass is 0.45. With the band's anisotropy, the coupling adds to the polaron's mass, to first order, as α = 1.13 would in a round band. By direction and band, the masses run from about 0.16 to 0.98 or more, so one mass stands for them only roughly.", "Holes, at Γ: the conductivity mass is 0.73, and α uses ⟨√m⟩² = 0.88, over 2 bands. Summed over the polar modes, α is 1.21, and with a mean phonon of 31 meV the length √(ħ/2mω) is 11.9 Å. The polaron is bound by 37.6 meV, and its mass is 0.96. With the band's anisotropy, the coupling adds to the polaron's mass, to first order, as α = 1.54 would in a round band. By direction and band, the masses run from about 0.13 to 2.8 or more, so one mass stands for them only roughly.", "Each band within 0.12 eV of an edge is calculated out to 0.4 Å⁻¹ from it, and interpolated smoothly between the calculated directions. The conductivity mass is from the carriers' mean squared speed in those bands, by Boltzmann's weights. Their kT is set to two fifths of the phonons' energy, so that a parabolic band's current would be carried at that energy.", "For the coupling and the range of masses, a band is taken as a parabola in each direction, which understates α and the polaron's mass where it flattens further out. Where it doesn't reach the phonons' energy, the parabola is fitted where it comes nearest to that, and is rough. In the coupling, a split-off band counts by its Boltzmann factor at 300 K, or is left out if it's over 0.04 eV away and flat in some direction. A polaron's mass is the conductivity mass times the factor that Feynman's whole solution gives for the ellipsoid that best fits its band."]}, "run_times": {"this_property": ["r²SCAN+rVV10 finite-difference Γ-point phonons with their ground state (10 atoms, 60 k-points): 50 s on 16 vCPUs (AMD EPYC).", "r²SCAN DFPT permittivity and Born charges with their ground state (10 atoms, 60 k-points, further k-points of its own for the field's response): 27 s on 16 vCPUs (AMD EPYC).", "r²SCAN+rVV10 single point with band energies, 2 runs (10 atoms, 48 k-points, bands at 56 k-points): 10 to 11 s each on 16 vCPUs (AMD EPYC).", "Together these used 26 vCPU-minutes."]}}